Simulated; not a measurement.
{"material": "amorphous SiO₂/largely crystalline HfO₂ with an oxide layer of 75% Ce and 25% Nb", "family": "dipole layers between amorphous silica and largely crystalline hafnia", "design": {"dopant": "Nb", "codopant": "Ce", "share": 75}, "added_cations_1e14_per_cm2": {"Ce": 5.44, "Nb": 1.81}, "method": "Learned potentials made this structure. NEP89 quenched the two films, and PET-MAD relaxed them, and then, with every mass set to 25 u, melted the middle of the stack at 5000 K, held it at 3200 K for 4.5 ps, cooled it to 1400 K in 9 ps and then to 100 K, and relaxed it. r²SCAN at 500 eV (PAW, Γ point, dipole correction) then relaxed it for up to 12 steps, towards 0.12 eV/Å. Atoms tagged 0 stayed where the potentials put them, and those tagged 2 moved as one body. The undoped stacks' and crystalline oxides' values were calculated beforehand in the DFT code, with the same PAW files. A threshold shift is the vacuum step of a blank, which is the same stack with a layer of HfO₂, less this stack's.", "check_against_measurements": "This method missed its check: for six elements, differences between mean shifts were 0.32 V off, where 0.25 was allowed and predicting no change gives 0.44. That supports a large change's direction, and not its size. The other quantities are unchecked. No measured shift was compared for Ce. No measured shift was compared for Nb.", "limits": "There is no silicon channel, gate metal or fixed charge, and the layer was put at the interface by hand. The potentials have no explicit long-range electrostatics. PET-MAD's energies favour large dipoles more than r²SCAN's do, so it probably exaggerates differences between layers. The slab's free faces can set its gap. The melt's height is fixed by an assumed volume for each oxide, which the added thickness mostly repeats.", "note": "This is one small glass. Its step scatters from glass to glass by 0.6 to 1.2 V, depending on the layer, so only the mean of many is a prediction. A state's shares are as the DFT code divides it among the atoms, and another division would give other shares.", "zero_of_the_shifts": "The blank only adds HfO₂ to HfO₂, which should shift nothing, yet its vacuum step lies 0.26 ± 0.05 V from that of the stack with no layer, for an unknown cause. So the zero of these shifts is unsure by about that much, and those from the blank were mostly more negative than the measured ones.", "threshold_shift_of_all_cells_V": {"mean": -0.548, "standard_error": 0.058, "cells": 121, "mean_from_the_stack_with_no_layer": -0.285}, "r2SCAN": {"vacuum_step_hafnia_less_silica_eV": -1.092, "slab_gap_eV": 1.318, "highest_filled_state_shares": {"O": 0.95, "Si": 0.0, "Hf": 0.04, "Nb": 0.0, "Ce": 0.0}, "lowest_empty_state_shares": {"O": 0.03, "Si": 0.0, "Hf": 0.0, "Nb": 0.0, "Ce": 0.97}, "threshold_shift_V": -0.814, "largest_force_left_eV_per_angstrom": 0.056, "dopants": {"Ce": {"effective_coordination_number": 4.58, "oxygen_bond_angstrom": 2.187, "share_of_its_oxygens_on_Si": 0.31, "share_of_its_oxygens_on_Hf": 0.5}, "Nb": {"effective_coordination_number": 4.41, "oxygen_bond_angstrom": 1.893, "share_of_its_oxygens_on_Si": 0.33, "share_of_its_oxygens_on_Hf": 0.33}}, "Si_O_Si_bridges": 42, "oxygens_on_one_Si": 12, "O_O_bonds": 0}, "structure_from_the_learned_potentials": {"cell_angstrom": [10.5, 10.5, 30.0], "elements": "O O O O O Si O Si O O O O Si O Si O Si O Si O O O O Si O Si Si Si O Si O O O Si O Si Si O Si Si O O Si O O Si O Si O O O O O O O Si Si O O O O Si O O O O O O Si O O Si O Hf O O O O Hf Hf O O Hf O O Hf O O Hf O Hf O O O O O Hf O Hf O O O O O O O Hf O O O Hf Hf Hf O O Hf O Hf Hf O O O Hf Hf Hf O O O O O O Hf Hf Hf O O Hf O O O O O O Hf O O Nb O Ce O O Ce O O Ce Ce O O O Ce Ce O Nb O O O O O O", "tags": "0001011101010110011000000001011011100000001011011100110001011111101111011222212112112211212122221211222212212112211212122211112221121112111112121111111111111111111111111", "positions_angstrom": [[1.98, 3.914, 8.174], [7.871, 2.614, 8.292], [5.545, 5.747, 6.796], [5.499, 8.241, 10.758], [4.013, 0.08, 6.216], [1.127, 1.556, 12.198], [4.489, 5.903, 10.334], [1.896, 4.399, 11.541], [9.98, 6.447, 5.414], [1.278, 8.899, 15.194], [4.756, 4.007, 8.564], [2.308, 0.634, 12.908], [0.583, 4.335, 8.904], [7.36, 9.711, 9.834], [3.184, 9.818, 12.347], [0.914, 9.46, 9.154], [7.845, 2.907, 6.677], [1.208, 3.147, 12.327], [2.009, 0.034, 9.739], [8.814, 4.104, 6.156], [8.344, 1.584, 5.842], [6.611, 7.559, 8.473], [1.002, 4.284, 5.76], [5.262, 9.753, 6.832], [1.362, 9.98, 6.64], [8.335, 0.04, 6.364], [10.143, 5.045, 6.255], [8.262, 10.324, 11.048], [5.351, 8.254, 6.209], [6.515, 4.392, 14.484], [4.712, 10.002, 12.796], [2.798, 0.661, 8.468], [0.911, 4.967, 10.356], [5.693, 10.334, 16.075], [5.256, 4.816, 20.494], [9.176, 7.733, 6.053], [5.084, 4.227, 6.994], [10.095, 8.07, 7.35], [2.203, 3.553, 6.586], [0.196, 9.522, 7.705], [6.27, 3.27, 6.426], [4.989, 9.603, 8.419], [6.225, 9.971, 13.322], [9.394, 0.018, 7.619], [8.769, 1.249, 10.455], [4.518, 4.298, 10.12], [2.123, 1.965, 6.281], [5.422, 6.746, 11.368], [7.258, 0.219, 12.312], [6.323, 0.452, 14.656], [6.756, 10.362, 6.703], [8.835, 9.25, 5.435], [4.837, 6.767, 12.852], [2.375, 8.533, 12.877], [10.26, 2.956, 9.076], [2.582, 0.539, 6.868], [6.294, 7.138, 6.926], [3.099, 9.872, 10.721], [7.734, 7.048, 6.245], [10.033, 3.266, 15.674], [8.347, 3.827, 10.635], [7.1, 4.392, 11.486], [5.759, 3.652, 10.952], [6.89, 5.997, 11.348], [1.195, 1.123, 10.63], [10.331, 5.324, 7.857], [3.169, 3.715, 10.773], [9.24, 8.034, 14.718], [8.782, 2.619, 9.626], [2.256, 4.59, 15.759], [3.7, 4.014, 6.178], [6.095, 8.816, 9.374], [5.13, 4.278, 17.254], [1.751, 7.344, 23.058], [5.249, 0.661, 24.586], [0.001, 0.975, 22.759], [5.248, 3.468, 24.524], [3.269, 5.048, 18.837], [8.752, 2.094, 23.053], [5.375, 1.051, 19.253], [6.65, 9.04, 16.414], [1.749, 0.662, 24.581], [3.47, 3.702, 20.434], [3.432, 7.685, 18.844], [5.252, 8.722, 24.532], [5.252, 7.345, 23.062], [2.214, 5.494, 12.658], [8.758, 10.163, 20.944], [3.502, 10.01, 24.157], [1.784, 7.607, 20.88], [0.003, 10.012, 24.155], [0.437, 4.74, 18.342], [3.5, 0.976, 22.766], [8.751, 5.909, 24.583], [5.246, 5.908, 24.585], [7.005, 8.753, 22.58], [1.918, 1.042, 18.873], [0.001, 6.228, 22.763], [8.69, 0.976, 19.422], [5.277, 2.36, 20.909], [1.749, 5.908, 24.579], [3.5, 6.228, 22.763], [1.747, 3.469, 24.518], [7.0, 6.229, 22.77], [1.64, 4.872, 20.669], [3.494, 3.498, 22.568], [10.498, 4.758, 24.148], [10.398, 7.397, 19.104], [0.0, 8.749, 22.577], [8.952, 4.864, 20.39], [0.077, 3.602, 20.384], [3.497, 4.758, 24.149], [5.25, 2.094, 23.056], [8.804, 2.381, 20.952], [4.885, 4.35, 14.442], [7.002, 10.011, 24.161], [5.166, 7.647, 20.911], [1.75, 2.093, 23.05], [6.904, 8.941, 20.516], [1.754, 8.72, 24.527], [8.749, 3.47, 24.522], [10.496, 3.499, 22.565], [1.737, 6.369, 19.162], [3.06, 8.767, 17.039], [10.412, 8.945, 20.48], [4.18, 9.88, 15.799], [6.999, 3.502, 22.57], [7.001, 0.979, 22.772], [8.752, 8.721, 24.535], [7.009, 3.146, 15.391], [1.653, 10.096, 20.325], [6.999, 4.759, 24.154], [7.07, 3.758, 20.407], [3.537, 8.977, 20.467], [6.886, 7.592, 18.999], [8.756, 0.662, 24.583], [8.544, 6.459, 19.091], [1.819, 2.314, 20.813], [7.103, 2.304, 19.049], [9.803, 9.896, 18.699], [1.991, 2.258, 17.024], [3.509, 8.752, 22.576], [7.127, 5.044, 18.75], [8.752, 7.348, 23.063], [8.565, 7.136, 17.04], [4.035, 7.159, 16.047], [7.567, 7.64, 15.382], [10.498, 2.047, 18.943], [4.269, 2.969, 16.26], [9.321, 0.192, 15.481], [3.758, 10.183, 18.693], [3.333, 6.346, 14.287], [8.641, 7.6, 20.886], [9.417, 9.383, 11.665], [0.241, 9.302, 13.468], [8.667, 1.822, 14.627], [1.548, 10.082, 17.466], [3.64, 2.269, 18.929], [7.03, 10.312, 19.018], [10.347, 8.711, 16.915], [5.212, 6.105, 18.717], [6.738, 8.525, 13.81], [0.944, 3.757, 16.738], [1.532, 7.318, 17.233], [7.308, 4.043, 13.065], [10.308, 1.112, 13.039], [7.006, 5.881, 14.985], [5.584, 1.109, 17.08], [5.203, 10.174, 20.777]]}, "structure_after_r2SCAN": {"cell_angstrom": [10.5, 10.5, 30.0], "elements": "O O O O O Si O Si O O O O Si O Si O Si O Si O O O O Si O Si Si Si O Si O O O Si O Si Si O Si Si O O Si O O Si O Si O O O O O O O Si Si O O O O Si O O O O O O Si O O Si O Hf O O O O Hf Hf O O Hf O O Hf O O Hf O Hf O O O O O Hf O Hf O O O O O O O Hf O O O Hf Hf Hf O O Hf O Hf Hf O O O Hf Hf Hf O O O O O O Hf Hf Hf O O Hf O O O O O O Hf O O Nb O Ce O O Ce O O Ce Ce O O O Ce Ce O Nb O O O O O O", "tags": "0001011101010110011000000001011011100000001011011100110001011111101111011222212112112211212122221211222212212112211212122211112221121112111112121111111111111111111111111", "positions_angstrom": [[1.98, 3.914, 8.174], [7.871, 2.614, 8.292], [5.545, 5.747, 6.796], [5.505, 8.252, 10.756], [4.013, 0.08, 6.216], [1.057, 1.563, 12.156], [4.489, 5.916, 10.311], [1.876, 4.4, 11.523], [9.98, 6.447, 5.414], [1.204, 9.024, 15.191], [4.756, 4.007, 8.564], [2.168, 0.574, 12.887], [0.583, 4.335, 8.904], [7.346, 9.734, 9.807], [3.106, 9.797, 12.343], [0.914, 9.46, 9.154], [7.845, 2.907, 6.677], [1.21, 3.143, 12.321], [1.992, 0.04, 9.727], [8.814, 4.104, 6.156], [8.344, 1.584, 5.842], [6.611, 7.559, 8.473], [1.002, 4.284, 5.76], [5.262, 9.753, 6.832], [1.362, 9.98, 6.64], [8.335, 0.04, 6.364], [10.143, 5.045, 6.255], [8.22, 10.362, 11.023], [5.351, 8.254, 6.209], [6.393, 4.412, 14.455], [4.634, 10.085, 12.73], [2.798, 0.661, 8.468], [0.888, 4.972, 10.352], [5.518, 10.426, 15.976], [5.006, 4.932, 20.389], [9.176, 7.733, 6.053], [5.084, 4.227, 6.994], [10.095, 8.07, 7.35], [2.203, 3.553, 6.586], [0.196, 9.522, 7.705], [6.27, 3.27, 6.426], [4.989, 9.603, 8.419], [6.144, 10.063, 13.245], [9.394, 0.018, 7.619], [8.771, 1.263, 10.438], [4.505, 4.31, 10.11], [2.123, 1.965, 6.281], [5.418, 6.754, 11.352], [7.199, 0.308, 12.26], [6.195, 0.548, 14.576], [6.756, 10.362, 6.703], [8.835, 9.25, 5.435], [4.812, 6.767, 12.824], [2.357, 8.51, 12.932], [10.26, 2.956, 9.076], [2.582, 0.539, 6.868], [6.294, 7.138, 6.926], [3.029, 9.829, 10.723], [7.734, 7.048, 6.245], [9.858, 3.349, 15.492], [8.341, 3.828, 10.65], [7.079, 4.396, 11.476], [5.742, 3.66, 10.94], [6.885, 6.001, 11.346], [1.178, 1.148, 10.594], [10.331, 5.324, 7.857], [3.159, 3.73, 10.77], [9.116, 8.079, 14.657], [8.78, 2.636, 9.62], [2.081, 4.694, 15.651], [3.7, 4.014, 6.178], [6.092, 8.819, 9.365], [4.956, 4.545, 17.074], [1.5, 7.446, 22.937], [4.997, 0.763, 24.464], [-0.251, 1.077, 22.638], [4.996, 3.57, 24.402], [3.037, 5.17, 18.71], [8.5, 2.196, 22.932], [5.134, 1.156, 19.16], [6.479, 9.127, 16.292], [1.497, 0.764, 24.46], [3.242, 3.836, 20.314], [3.166, 7.835, 18.711], [5.001, 8.824, 24.41], [5.0, 7.447, 22.941], [2.152, 5.521, 12.617], [8.514, 10.278, 20.849], [3.25, 10.112, 24.036], [1.542, 7.712, 20.76], [-0.249, 10.114, 24.034], [0.218, 4.826, 18.187], [3.249, 1.078, 22.644], [8.5, 6.011, 24.462], [4.994, 6.01, 24.464], [6.753, 8.855, 22.459], [1.7, 1.179, 18.778], [-0.251, 6.33, 22.642], [8.44, 1.085, 19.331], [5.021, 2.466, 20.793], [1.498, 6.01, 24.458], [3.249, 6.33, 22.642], [1.496, 3.571, 24.397], [6.748, 6.331, 22.649], [1.391, 4.97, 20.538], [3.242, 3.6, 22.447], [10.246, 4.86, 24.026], [10.158, 7.502, 18.996], [-0.251, 8.851, 22.456], [8.736, 4.964, 20.26], [-0.166, 3.701, 20.267], [3.245, 4.86, 24.028], [4.998, 2.196, 22.935], [8.554, 2.495, 20.834], [4.771, 4.329, 14.38], [6.75, 10.113, 24.04], [4.91, 7.747, 20.768], [1.498, 2.195, 22.928], [6.655, 9.054, 20.407], [1.502, 8.822, 24.406], [8.498, 3.572, 24.401], [10.244, 3.601, 22.444], [1.5, 6.484, 19.032], [2.785, 8.915, 16.886], [10.166, 9.052, 20.375], [3.998, 9.997, 15.691], [6.747, 3.604, 22.449], [6.749, 1.081, 22.65], [8.501, 8.823, 24.414], [6.937, 3.203, 15.386], [1.393, 10.208, 20.214], [6.747, 4.861, 24.033], [6.823, 3.875, 20.294], [3.268, 9.096, 20.352], [6.658, 7.73, 18.875], [8.504, 0.764, 24.461], [8.302, 6.571, 18.995], [1.609, 2.41, 20.653], [6.854, 2.429, 18.934], [9.512, 9.98, 18.597], [1.772, 2.371, 16.914], [3.258, 8.854, 22.454], [6.875, 5.176, 18.68], [8.5, 7.45, 22.942], [8.34, 7.215, 16.948], [3.841, 7.291, 16.011], [7.407, 7.701, 15.273], [10.251, 2.135, 18.827], [4.083, 3.1, 16.285], [9.21, 0.21, 15.302], [3.492, 10.349, 18.586], [3.248, 6.42, 14.221], [8.39, 7.705, 20.773], [9.348, 9.404, 11.664], [0.143, 9.377, 13.468], [8.504, 1.886, 14.511], [1.267, 10.194, 17.425], [3.464, 2.447, 18.75], [6.783, 10.43, 18.922], [10.099, 8.802, 16.859], [4.964, 6.281, 18.627], [6.654, 8.608, 13.699], [0.739, 3.873, 16.592], [1.282, 7.397, 17.115], [7.235, 4.025, 13.062], [10.212, 1.158, 12.967], [6.843, 5.931, 14.894], [5.394, 1.205, 16.975], [4.946, 10.278, 20.667]]}, "run_times": ["melt and quench of 2 cells with the learned potential PET-MAD, 64 runs (169 atoms): 2,095 to 5,695 s each on 4 vCPUs (AMD EPYC, Intel Xeon).", "r²SCAN relaxation, 127 runs (169 atoms): 546 to 6,864 s each on 16 vCPUs (AMD EPYC, Intel Xeon).", "HSE06 single point, 4 runs (169 atoms): 672 to 1,962 s each on 16 vCPUs (AMD EPYC, Intel Xeon).", "r²SCAN relaxation, with no result as it passed its time limit: 21,604 s on 16 vCPUs (Intel Xeon)."]}